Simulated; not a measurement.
{"formula": "Tl3Ce3GeSe8", "space_group": "R-3m", "property": "magnetic ground state among collinear orders", "method": {"name": "r²SCAN+rVV10", "program": "dft", "known_error": "On compounds of Ce, Yb and the actinides in our tests, it told rightly whether a magnet has a net moment or is an antiferromagnet in 29 of 41, and gave moments to 30 of 43 that have no magnetic order. Its competing phases and elements may have used any of our builds. Put on one zero, their energies agreed within 0.13 meV per atom in nine of ten, but about one magnetic run in fifty ended in another state."}, "notes": ["The moments are spins alone, and a site's is that within a sphere whose radius is about 0.4 of its atom's shortest bond.", "The values with spin–orbit coupling rest on a further run, with no atom moved and the spins started along c. All the others leave it out.", "r²SCAN leaves the 4f electron of trivalent Ce at the Fermi level, which can make an insulator a metal. A partly filled 4f shell has several states in r²SCAN, and a calculation can end in one that is up to 0.1 eV per atom above the lowest.", "r²SCAN+rVV10 can give a metal moments that are too large, or that the real one lacks, and can choose the wrong order.", "The moment on Ce is the spin alone, without the orbital moment, which opposes the spin and is usually larger."], "caution": "Some of these results are doubtful; see the notes after them.", "structure": {"cell": {"a": 8.418, "c": 22.625}, "sites": [["Tl", "9d", 0.5, 0, 0.5], ["Ce", "9e", 0.5, 0, 0], ["Ge", "3a", 0, 0, 0], ["Se", "6c", 0, 0, 0.2624], ["Se", "18h", 0.165, 0.835, 0.0667]], "relaxed_in": "r²SCAN+rVV10", "starting_structure": "a calculated one from the Alexandria database"}, "values": {"magnetic_order": "antiferromagnetic", "kind_of_order_is_decided_in_this_method": false, "net_moment_μB_per_formula_unit": 0.0, "site_moments_μB": {"Ce": [0.43, -0.43]}, "with_spin_orbit": {"sizes_of_spin_moments_μB": {"Ce": 0.41}}, "without_it_on_the_same_k_points": {"sizes_of_spin_moments_μB": {"Ce": 0.43}}, "list_of_orders": [{"order": "the ground state's order (spins opposed in none of the Ce–Ce pairs at 4.21 Å and all at 7.92 Å)", "energy_meV_per_magnetic_atom": -0.4}, {"order": "parallel spins", "energy_meV_per_magnetic_atom": 0}, {"order": "spins opposed in 2/3 of the Ce–Ce pairs at 4.21 Å and 1/3 at 7.92 Å", "energy_meV_per_magnetic_atom": 2.3}, {"order": "no moments", "energy_meV_per_magnetic_atom": 90}]}, "ground_state": {"method": "r²SCAN+rVV10", "program": "dft", "energy_above_hull_meV_per_atom": 96}, "notes_on_the_results": {"notes": ["By their coarse meshes of k-points, the list's energies can be several meV off.", "The magnetic order is undecided, since the lowest states are too close to rank with confidence. One of them has a net moment of 1.0 μB per formula unit, and the values are for another. Spins are parallel out to 7.29 Å, and opposed in all of the Ce–Ce pairs at 7.92 Å and in none at 8.42 Å. The spins form alternating (001) layers, 7.5 Å apart.", "This is the lowest state found from five collinear starts. The list's distances and energies, per Ce, are from rougher runs with fewer k-points, on the structure relaxed from parallel spins. With the full k-points, and relaxed only where that promised a gain, this state lies 0.4 meV per Ce below parallel spins. Relaxing this order promised next to no gain, so its structure is the one to which the parallel start relaxed.", "The ground state's Fermi level lies less than 0.1 eV below a gap of about 0.4 eV, with 4 holes between them for every 30 atoms."]}}